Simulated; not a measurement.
{"material": "V₂C on AlN(10-10)", "family": "contacts to nitride semiconductors", "design": {"semiconductor": "AlN", "face": "(10-10)", "contact": "V2C"}, "name": "V₂C on AlN(10-10)", "semiconductor": "AlN", "semiconductor_face": "(10-10)", "contact": "V2C", "contact_structure": "relaxed from COD 1533881", "contact_space_group": "Pbcn", "spin": "none, so any magnetic order is left out", "terminating_element": null, "segregated_element": null, "method": "Periodic cells of alternating semiconductor and contact, each with two interfaces and its own orientation of the contact, which takes the strain. The learned potential PET-MAD chose each cell's endings and arrangement. Our DFT code then relaxed all but the semiconductor's middle in r²SCAN (PAW, 480 eV). A barrier joins r²SCAN's Fermi level to the bulk's HSE06 band edges through the electrostatic potential in that middle, with spin–orbit coupling in the valence edge. It and the interface energy are means of the cell's two interfaces. The interface energy is against the bulk semiconductor and the strained contact, whose strain energy is the learned potential's, at the chemical potentials given, which are in the middle of any range that is left free, and against the pure element for any added atoms. That with no reservoir has each cell at the potentials that favour it least, of those that the two crystals allow. A relaxation has settled once its forces are under 0.12 eV/Å and the next step promises under 0.03 eV, or once they are under 0.35 eV/Å and two steps have gained under 0.03 eV.", "check_against_measurements": {"summary": "This method failed its comparison with measurements on such contacts. Against published electron barriers of 13 contacts on GaN and AlN, it was 1.16 eV off (root mean square), though studies of n-type and p-type layers differ by more than that among themselves. Within one study, the difference between two contacts was 1.00 eV off, which is worse than the 0.42 eV of predicting none. AlGaN₂, BN, most compounds and interface energies are unchecked. That comparison came before the search was made to favour stoichiometric faces, and a rerun of most of its cases was still worse than predicting none. The calculated gaps of GaN and AlN are 3.15 and 5.61 eV, against a measured 3.43 (Liu et al., MRS Proceedings) and 6.02 (Physical Review B 82, 075208, 2010). So these values are this method's, and aren't known to be a real contact's.", "properties": {}}, "notes": ["with one cell, the barrier is that of the arrangement found, and another search could give a different one", "every interface is clean and at 0 K; the search lets the outer 3 to 4 Å of each crystal mix, which for a reactive metal can take up most or all of the contact, as that may be only 11 Å thick", "the search is short and can miss the lowest arrangement, and the barriers have no image lowering or band bending", "the k-mesh is shifted to leave out the zone's centre, so states at a band's very edge aren't sampled; a negative barrier means that the Fermi level lies in the band, and its size is rough", "VASP supplied the band edges' small steps from the k-mesh to the true extrema, and the spin–orbit shift", "in choosing the cells, any more or less N than a stoichiometric face has was priced at whichever end of the semiconductor's range of chemical potentials favours it least"], "electron_barrier_eV": 1.99, "hole_barrier_eV": 3.62, "hse06_band_gap_eV": 5.61, "interface_energy_J_per_m2": 2.82, "interface_energy_with_no_reservoir_J_per_m2": 2.97, "values_are": "means over the cells", "cells_without_a_result": 0, "barrier_standard_error_eV": 0.27, "barrier_standard_error_is": "from the 0.27 eV by which such a contact's cells usually scatter", "chemical_potentials_against_the_elements_eV": {"Al": -1.63, "N": -1.63, "V": -0.45, "C": -0.9}, "cells": [{"contact_face": "(010)", "contact_strains_percent": [3.3, -0.6], "area_angstrom2": 46.3, "formula": "C25Al54N54V48", "electron_barrier_eV": 1.99, "hole_barrier_eV": 3.62, "interface_energy_J_per_m2": 2.82, "rough_electron_barriers_at_the_semiconductors_upper_and_lower_faces_from_the_field_in_its_middle_eV": [2.06, 1.92], "k_mesh": [6, 4, 1], "largest_force_eV_per_angstrom": 0.086, "relaxation_settled": true, "thickest_mixed_layer_angstrom": 0.0, "contact_atoms": 73, "contact_atoms_over_3.6_angstrom_from_the_semiconductors": 51, "structure_from_the_learned_potential": {"lattice_angstrom": [[0.0, 4.974, 0.0], [-9.318, 0.0, 0.0], [-0.381, 0.082, 41.727]], "species": ["C", "C", "V", "V", "V", "V", "V", "V", "V", "V", "C", "C", "V", "V", "C", "V", "V", "C", "N", "N", "Al", "N", "Al", "Al", "N", "Al", "Al", "N", "Al", "N", "N", "N", "Al", "Al", "N", "Al", "N", "N", "Al", "N", "Al", "Al", "Al", "N", "Al", "N", "Al", "N", "Al", "N", "Al", "N", "Al", "N", "Al", "N", "Al", "N", "Al", "N", "Al", "N", "Al", "N", "Al", "N", "Al", "N", "Al", "N", "Al", "N", "Al", "N", "Al", "N", "Al", "N", "Al", "N", "Al", "N", "Al", "N", "Al", "N", "Al", "N", "Al", "N", "Al", "N", "Al", "N", "Al", "N", "Al", "N", "Al", "N", "Al", "N", "Al", "N", "Al", "Al", "N", "N", "Al", "Al", "N", "N", "Al", "N", "N", "N", "Al", "Al", "N", "Al", "Al", "Al", "Al", "N", "N", "N", "C", "V", "V", "C", "C", "V", "V", "V", "C", "V", "C", "V", "V", "V", "V", "C", "V", "V", "C", "C", "C", "V", "V", "V", "V", "V", "V", "V", "V", "C", "C", "C", "C", "V", "V", "V", "V", "V", "V", "V", "V", "C", "C", "C", "C", "V", "V", "V", "V", "V", "V", "V", "V", "C", "C"], "cartesian_positions_angstrom": [[-2.694, 0.319, -15.901], [-7.343, 0.301, -15.912], [-6.23, 3.627, -15.851], [-8.482, 1.935, -15.835], [-1.506, 3.662, -15.788], [-3.885, 1.95, -15.781], [-8.486, 4.452, -14.483], [-6.177, 1.086, -14.453], [-1.58, 1.127, -14.417], [-3.81, 4.498, -14.419], [-2.681, 2.821, -14.376], [-7.35, 2.762, -14.344], [-5.895, 3.429, -13.135], [-8.809, 2.052, -13.119], [-0.328, 0.306, -13.068], [-3.925, 2.025, -13.04], [-1.414, 3.579, -13.024], [-5.026, 0.272, -12.964], [-3.088, 3.028, -11.344], [-0.048, 3.016, -11.31], [-3.186, 4.942, -11.269], [-6.19, 3.167, -11.194], [-6.108, 0.113, -11.179], [-0.018, 4.942, -11.166], [-7.741, 0.626, -10.389], [-7.767, 2.531, -10.353], [-1.577, 2.412, -10.333], [-1.607, 0.529, -10.32], [-4.632, 2.537, -10.273], [-4.614, 0.645, -10.213], [-7.773, 3.094, -8.571], [-1.563, 3.053, -8.564], [-7.758, 4.992, -8.523], [-1.575, 4.951, -8.506], [-4.647, 3.102, -8.509], [-4.645, 4.993, -8.444], [-0.002, 0.59, -7.657], [-6.224, 0.609, -7.624], [-0.005, 2.491, -7.638], [-3.093, 0.595, -7.592], [-6.22, 2.507, -7.622], [-3.096, 2.486, -7.603], [-6.216, 0.016, -5.812], [-6.215, 3.091, -5.845], [-3.102, 0.008, -5.8], [-3.104, 3.087, -5.832], [0.0, 0.013, -5.829], [-0.0, 3.084, -5.856], [-7.765, 2.501, -4.931], [-7.765, 0.602, -4.931], [-4.659, 2.501, -4.931], [-4.659, 0.602, -4.931], [-1.553, 2.501, -4.931], [-1.553, 0.602, -4.931], [-4.659, 0.014, -3.138], [-4.659, 3.089, -3.138], [-1.553, 0.014, -3.138], [-1.553, 3.089, -3.138], [-7.765, 0.014, -3.138], [-7.765, 3.089, -3.138], [-6.212, 2.501, -2.242], [-6.212, 0.602, -2.242], [-3.106, 2.501, -2.242], [-3.106, 0.602, -2.242], [0.0, 2.501, -2.242], [0.0, 0.602, -2.242], [-3.106, 0.014, -0.448], [-3.106, 3.089, -0.448], [0.0, 0.014, -0.448], [0.0, 3.089, -0.448], [-6.212, 0.014, -0.448], [-6.212, 3.089, -0.448], [-4.659, 2.501, 0.448], [-4.659, 0.602, 0.448], [-1.553, 2.501, 0.448], [-1.553, 0.602, 0.448], [-7.765, 2.501, 0.448], [-7.765, 0.602, 0.448], [-1.553, 0.014, 2.242], [-1.553, 3.089, 2.242], [-7.765, 0.014, 2.242], [-7.765, 3.089, 2.242], [-4.659, 0.014, 2.242], [-4.659, 3.089, 2.242], [-3.106, 2.501, 3.138], [-3.106, 0.602, 3.138], [0.0, 2.501, 3.138], [0.0, 0.602, 3.138], [-6.212, 2.501, 3.138], [-6.212, 0.602, 3.138], [0.0, 0.014, 4.931], [0.0, 3.089, 4.931], [-6.212, 0.014, 4.931], [-6.212, 3.089, 4.931], [-3.106, 0.014, 4.931], [-3.106, 3.089, 4.931], [-1.559, 2.503, 5.816], [-1.558, 0.604, 5.851], [-7.762, 2.496, 5.799], [-7.764, 0.602, 5.834], [-4.654, 2.499, 5.819], [-4.656, 0.599, 5.855], [-7.755, 4.978, 7.607], [-7.756, 3.084, 7.595], [-1.567, 4.992, 7.633], [-4.653, 4.978, 7.64], [-4.641, 3.08, 7.629], [-1.573, 3.094, 7.63], [-9.314, 2.508, 8.439], [-6.204, 2.473, 8.464], [-9.313, 0.618, 8.518], [-6.214, 0.578, 8.55], [-3.109, 2.499, 8.536], [-3.109, 0.596, 8.612], [-9.3, 3.129, 10.223], [-6.204, 3.043, 10.243], [-9.3, 0.058, 10.285], [-6.227, 4.918, 10.329], [-3.106, 3.087, 10.394], [-3.106, 4.994, 10.411], [-7.775, 2.479, 11.072], [-1.476, 2.571, 11.158], [-4.699, 2.456, 11.216], [-1.512, 0.643, 11.3], [-7.76, 0.563, 11.294], [-4.726, 0.537, 11.361], [-7.693, 2.888, 13.002], [-8.881, 4.419, 13.013], [-6.521, 1.275, 13.055], [-1.031, 2.913, 13.08], [-5.131, 2.851, 13.108], [-4.425, 4.611, 13.201], [-1.672, 1.097, 13.287], [-8.866, 2.06, 14.414], [-7.72, 0.383, 14.407], [-6.567, 3.691, 14.429], [-3.083, 0.363, 14.491], [-4.225, 2.038, 14.627], [-1.899, 3.682, 14.626], [-8.928, 4.503, 15.819], [-6.542, 1.25, 15.844], [-7.733, 2.876, 15.926], [-4.201, 4.498, 15.955], [-1.952, 1.231, 15.963], [-3.074, 2.866, 16.049], [-0.719, 0.381, 17.325], [-5.421, 0.383, 17.327], [-8.886, 2.012, 17.36], [-4.258, 2.004, 17.432], [-1.887, 3.731, 17.429], [-6.576, 3.731, 17.366], [-1.888, 1.241, 18.747], [-6.589, 1.25, 18.717], [-8.87, 4.492, 18.715], [-4.254, 4.499, 18.752], [-0.717, 2.865, 18.804], [-5.427, 2.876, 18.807], [-3.07, 0.385, 20.168], [-7.731, 0.384, 20.167], [-8.891, 2.007, 20.234], [-4.241, 2.011, 20.237], [-1.901, 3.734, 20.238], [-6.571, 3.737, 20.238], [-8.902, 4.498, 21.572], [-4.234, 4.498, 21.573], [-1.909, 1.249, 21.573], [-6.562, 1.249, 21.572], [-3.071, 2.873, 21.642], [-7.732, 2.873, 21.64], [-0.749, 0.389, 23.006], [-5.394, 0.387, 23.004], [-8.895, 2.01, 23.07], [-4.225, 2.011, 23.084], [-1.916, 3.738, 23.084], [-6.562, 3.736, 23.068], [-1.904, 1.256, 24.421], [-6.559, 1.246, 24.404], [-8.902, 4.496, 24.406], [-4.24, 4.501, 24.423], [-0.741, 2.873, 24.481], [-5.402, 2.875, 24.476]]}, "structure_relaxed_in_r2scan": {"lattice_angstrom": [[0.0, 4.974, 0.0], [-9.318, 0.0, 0.0], [-0.417, 0.072, 41.755]], "species": ["C", "C", "V", "V", "V", "V", "V", "V", "V", "V", "C", "C", "V", "V", "C", "V", "V", "C", "N", "N", "Al", "N", "Al", "Al", "N", "Al", "Al", "N", "Al", "N", "N", "N", "Al", "Al", "N", "Al", "N", "N", "Al", "N", "Al", "Al", "Al", "N", "Al", "N", "Al", "N", "Al", "N", "Al", "N", "Al", "N", "Al", "N", "Al", "N", "Al", "N", "Al", "N", "Al", "N", "Al", "N", "Al", "N", "Al", "N", "Al", "N", "Al", "N", "Al", "N", "Al", "N", "Al", "N", "Al", "N", "Al", "N", "Al", "N", "Al", "N", "Al", "N", "Al", "N", "Al", "N", "Al", "N", "Al", "N", "Al", "N", "Al", "N", "Al", "N", "Al", "Al", "N", "N", "Al", "Al", "N", "N", "Al", "N", "N", "N", "Al", "Al", "N", "Al", "Al", "Al", "Al", "N", "N", "N", "C", "V", "V", "C", "C", "V", "V", "V", "C", "V", "C", "V", "V", "V", "V", "C", "V", "V", "C", "C", "C", "V", "V", "V", "V", "V", "V", "V", "V", "C", "C", "C", "C", "V", "V", "V", "V", "V", "V", "V", "V", "C", "C", "C", "C", "V", "V", "V", "V", "V", "V", "V", "V", "C", "C"], "cartesian_positions_angstrom": [[-2.622, 0.313, -15.915], [-7.272, 0.301, -15.905], [-6.117, 3.629, -15.827], [-8.447, 1.936, -15.825], [-1.435, 3.655, -15.809], [-3.807, 1.943, -15.814], [-8.433, 4.434, -14.515], [-6.089, 1.096, -14.477], [-1.449, 1.134, -14.492], [-3.794, 4.49, -14.469], [-2.62, 2.813, -14.403], [-7.273, 2.766, -14.343], [-5.858, 3.466, -13.094], [-8.723, 2.033, -13.108], [-0.28, 0.32, -13.061], [-3.905, 2.075, -13.099], [-1.295, 3.578, -13.108], [-4.947, 0.302, -12.91], [-3.107, 3.024, -11.344], [-0.037, 3.024, -11.29], [-3.235, 4.945, -11.329], [-6.205, 3.189, -11.171], [-6.121, 0.147, -11.181], [-0.021, 4.949, -11.164], [-7.754, 0.645, -10.357], [-7.772, 2.546, -10.346], [-1.59, 2.418, -10.366], [-1.627, 0.534, -10.336], [-4.644, 2.535, -10.292], [-4.628, 0.654, -10.192], [-7.778, 3.105, -8.546], [-1.57, 3.06, -8.565], [-7.762, 5.004, -8.531], [-1.588, 4.962, -8.538], [-4.652, 3.107, -8.5], [-4.652, 4.999, -8.456], [-0.014, 0.595, -7.653], [-6.23, 0.615, -7.61], [-0.016, 2.497, -7.647], [-3.096, 0.598, -7.588], [-6.221, 2.514, -7.628], [-3.102, 2.491, -7.616], [-6.216, 0.018, -5.82], [-6.214, 3.093, -5.833], [-3.102, 0.01, -5.812], [-3.104, 3.088, -5.826], [-0.002, 0.015, -5.842], [-0.002, 3.085, -5.847], [-7.765, 2.501, -4.931], [-7.765, 0.602, -4.931], [-4.659, 2.501, -4.931], [-4.659, 0.602, -4.931], [-1.553, 2.501, -4.931], [-1.553, 0.602, -4.931], [-4.659, 0.014, -3.138], [-4.659, 3.089, -3.138], [-1.553, 0.014, -3.138], [-1.553, 3.089, -3.138], [-7.765, 0.014, -3.138], [-7.765, 3.089, -3.138], [-6.212, 2.501, -2.242], [-6.212, 0.602, -2.242], [-3.106, 2.501, -2.242], [-3.106, 0.602, -2.242], [0.0, 2.501, -2.242], [0.0, 0.602, -2.242], [-3.106, 0.014, -0.448], [-3.106, 3.089, -0.448], [0.0, 0.014, -0.448], [0.0, 3.089, -0.448], [-6.212, 0.014, -0.448], [-6.212, 3.089, -0.448], [-4.659, 2.501, 0.448], [-4.659, 0.602, 0.448], [-1.553, 2.501, 0.448], [-1.553, 0.602, 0.448], [-7.765, 2.501, 0.448], [-7.765, 0.602, 0.448], [-1.553, 0.014, 2.242], [-1.553, 3.089, 2.242], [-7.765, 0.014, 2.242], [-7.765, 3.089, 2.242], [-4.659, 0.014, 2.242], [-4.659, 3.089, 2.242], [-3.106, 2.501, 3.138], [-3.106, 0.602, 3.138], [0.0, 2.501, 3.138], [0.0, 0.602, 3.138], [-6.212, 2.501, 3.138], [-6.212, 0.602, 3.138], [0.0, 0.014, 4.931], [0.0, 3.089, 4.931], [-6.212, 0.014, 4.931], [-6.212, 3.089, 4.931], [-3.106, 0.014, 4.931], [-3.106, 3.089, 4.931], [-1.56, 2.505, 5.828], [-1.557, 0.605, 5.841], [-7.764, 2.498, 5.81], [-7.765, 0.603, 5.825], [-4.656, 2.501, 5.831], [-4.659, 0.6, 5.843], [-7.77, 4.986, 7.619], [-7.77, 3.091, 7.586], [-1.575, 5.001, 7.643], [-4.673, 4.986, 7.646], [-4.66, 3.086, 7.625], [-1.584, 3.101, 7.623], [-9.325, 2.516, 8.461], [-6.228, 2.485, 8.485], [-9.323, 0.624, 8.516], [-6.231, 0.588, 8.545], [-3.123, 2.514, 8.55], [-3.129, 0.611, 8.576], [-9.31, 3.143, 10.214], [-6.243, 3.057, 10.244], [-9.326, 0.068, 10.32], [-6.258, 4.928, 10.354], [-3.135, 3.114, 10.376], [-3.142, 5.015, 10.393], [-7.804, 2.494, 11.138], [-1.496, 2.613, 11.164], [-4.731, 2.459, 11.211], [-1.57, 0.689, 11.23], [-7.785, 0.568, 11.317], [-4.737, 0.544, 11.323], [-7.631, 2.887, 13.06], [-8.797, 4.45, 13.125], [-6.467, 1.265, 13.126], [-0.946, 2.906, 13.068], [-5.123, 2.864, 13.096], [-4.392, 4.615, 13.192], [-1.605, 1.049, 13.21], [-8.809, 2.037, 14.495], [-7.66, 0.39, 14.496], [-6.506, 3.712, 14.495], [-3.009, 0.353, 14.475], [-4.181, 2.034, 14.634], [-1.819, 3.652, 14.648], [-8.894, 4.493, 15.867], [-6.461, 1.258, 15.879], [-7.681, 2.875, 15.972], [-4.157, 4.5, 15.942], [-1.892, 1.209, 15.95], [-3.024, 2.855, 16.048], [-0.684, 0.385, 17.357], [-5.364, 0.37, 17.356], [-8.834, 2.005, 17.404], [-4.187, 1.988, 17.442], [-1.858, 3.74, 17.437], [-6.537, 3.73, 17.406], [-1.865, 1.24, 18.766], [-6.555, 1.246, 18.739], [-8.82, 4.484, 18.74], [-4.194, 4.488, 18.768], [-0.685, 2.864, 18.813], [-5.373, 2.865, 18.813], [-3.03, 0.378, 20.201], [-7.688, 0.377, 20.196], [-8.861, 1.998, 20.255], [-4.213, 2.0, 20.259], [-1.849, 3.728, 20.258], [-6.516, 3.729, 20.26], [-8.872, 4.488, 21.589], [-4.209, 4.487, 21.596], [-1.857, 1.246, 21.594], [-6.512, 1.241, 21.59], [-3.034, 2.866, 21.65], [-7.692, 2.864, 21.647], [-0.705, 0.379, 23.035], [-5.366, 0.38, 23.038], [-8.841, 2.0, 23.092], [-4.183, 2.001, 23.097], [-1.888, 3.734, 23.097], [-6.549, 3.735, 23.093], [-1.88, 1.256, 24.425], [-6.544, 1.25, 24.43], [-8.846, 4.479, 24.42], [-4.196, 4.483, 24.431], [-0.705, 2.868, 24.481], [-5.371, 2.866, 24.478]]}}], "notes_on_the_results": {"notes": ["the search could add or remove atoms at the chemical potentials given, as if from a reservoir, and the interface energy includes what that gained; had the two crystals been their only source, with pure elements left over, the same cells would give 2.97 J/m², or less if those elements reacted in turn"]}, "run_times": ["structure search with the learned potential PET-MAD (181 atoms): 980 s on 16 vCPUs (AMD EPYC).", "r²SCAN relaxation in our DFT code (181 atoms): 397 s on 16 vCPUs (AMD EPYC).", "r²SCAN single point in our DFT code (181 atoms): 846 s on 16 vCPUs (AMD EPYC)."]}